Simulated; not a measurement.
{"title": "an adsorbed ReCl₃ taking Cl from the terrace, and leaving as ReCl₄, on Re(0001) with 4 Cl on the cell's terrace", "sort": "a metal adatom's uptake of a ligand, and its desorption", "process": "chemical etching, by neutral molecules or atoms in a vacuum, with no ions, light or solvent", "equation": "*ReCl₃ + *Cl → ReCl₄(g)", "notation": "A star marks an atom or group that is bound to the metal, and (g) one molecule in the gas. The adatom is written with every ligand that touches it, whether or not that also touches the terrace.", "surface": "Re(0001), with one Re adatom as *ReCl₃, and 4 further Cl on the terrace in each cell (3.8 per nm²). A learned potential relaxed 240 arrangements, and DFT 3 of the lowest that have just those ligands on the adatom, a further Cl near it and a whole terrace. The lowest that kept those ligands and the terrace in DFT is used, and another form may be lower.", "series": [{"series": "A metal's adatom takes a ligand from the terrace and desorbs (the element that it takes: Cl; the atoms of that element that it already has: 3; its other ligands, which are O atoms: 0; the atoms of that element on the cell's terrace: 4)", "what_changes": "the metal and its face", "here": "Re on Re(0001)"}, {"series": "A metal's adatom takes a ligand from the terrace and desorbs (the metal and its face: Re on Re(0001); the atoms of that element that it already has: 3; its other ligands, which are O atoms: 0; the atoms of that element on the cell's terrace: 4)", "what_changes": "the element that it takes", "here": "Cl"}, {"series": "A metal's adatom takes a ligand from the terrace and desorbs (the metal and its face: Re on Re(0001); the element that it takes: Cl; its other ligands, which are O atoms: 0; the atoms of that element on the cell's terrace: 4)", "what_changes": "the atoms of that element that it already has", "here": 3}, {"series": "A metal's adatom takes a ligand from the terrace and desorbs (the metal and its face: Re on Re(0001); the element that it takes: Cl; the atoms of that element that it already has: 3; its other ligands, which are O atoms: 0)", "what_changes": "the atoms of that element on the cell's terrace", "here": 4}], "method": {"slab": "The slab was cut from the bulk crystal, with 4 atomic layers. The lowest 2 are held at the bulk's places. For this record DFT relaxed all but the 32 held atoms of the slab's 72 (Re₆₅Cl₇), in a periodic cell of 11.01 by 11.01 Å at 120° (1.05 nm²) that is 25 Å high.", "dft": "Plane-wave PAW DFT, with a cutoff of 510 eV (around which the plane waves fade out), a 3×3 mesh of k-points centred on Γ, Gaussian smearing of 0.2 eV and a dipole correction. Each gas is one molecule in a box, at the same cutoff. Structures were converged on r²SCAN+rVV10's own forces, to 0.03 eV/Å unless a doubt says otherwise, by our optimiser, in which a learned potential only chooses the next point. Each energy is then a single point with a search for lower electronic states, magnetic ones included. The values in rev-vdW-DF2 and RPBE are such single points on r²SCAN+rVV10's structures, and not those methods' own minima or saddles. RPBE has no dispersion term, so can put a state that dispersion binds, as it does a large adsorbed molecule, far too high.", "search": "Paths were searched with the potential PET-MAD (PET-MAD-S 1.6, learned from r²SCAN without spin), with D3(BJ) added. From 2 choices of reacting atoms it relaxed 378 poses with the bonds half made, tried to climb from 12 of them to saddles, and drove the bonds from 104 other starts, and found 3 paths, repeats included. The choices were of these sorts: with Cl pulled along the terrace; with Cl pulled off the terrace. 4 of the lowest paths were then tried in DFT. Each saddle has a negative curvature in DFT, and was followed down on both sides. A lower path, or another reaction altogether, may exist. Beside those counts, a second search from 42 new starts, with another learned potential, offered DFT three further paths. DFT's choice at that stage came from it. A further search with the first potential set a terrace's Cl down all around the group, and pulled it in from 6 places where it came to rest. That gave no path, or none that looked clearly better, for DFT to follow. The path from those searches leaves out a move of over 1 Å on the terrace. So a learned potential tried 258 hops, turns and uptakes, in search of a whole route, with any minima that the terrace's symmetry or an exchange of like atoms relates taken as one. DFT sized 1 route, by a few steps of relaxation at new minima, and across the proposed modes of new saddles. The record gives the best that DFT then followed, with each saddle converged and followed down on both sides. Not every saddle's vibrations were calculated, and at those without, only a few directions were tested for a second negative curvature.", "zero_point_terms": "They are harmonic, from the vibrations of 10 atoms at and around the reacting bonds, with all the others held.", "warnings": "The optimiser's points go through the program's interface for dynamics, which can warn of a trajectory's energy whenever the search jumps to an unrelated structure. A real change of electronic state at a given structure shows against its single point, and is then listed as a doubt."}, "known_errors": ["This sort of step hasn't been checked against measurements. In a related check of 14 measured bonds of H, O, Cl and I atoms to metals, r²SCAN+rVV10 overbound by a mean 12% (28% in the four with a halogen), where RPBE erred by 5%.", "In 25 such steps whose site and path were searched again, from other seeds and harder, the barrier moved by a mean 0.09 eV (16%). It fell by 0.1 to 0.2 eV in four, and rose by 0.1 to 0.5 eV in six. ", "Energies are electronic ones, extrapolated to no smearing, with no zero-point, thermal or entropy terms and no spin–orbit coupling. They hold for this slab and coverage, and the slab's size wasn't varied for this case.", "The adatom stands for one that a step edge, an ion or earlier etching has supplied, and the cost of making it isn't included. Real metals often etch through a thicker reacted layer, or as dimers and trimers, which weren't calculated."], "doubts": ["The leaving molecule has an open shell, for which semilocal DFT without spin–orbit coupling is less sure. That bears only on the energies to the gas.", "Some of these results are doubtful; see the notes after them."], "reacting_bonds": {"mechanism_searched": "The adatom binds one more Cl, which may also stay bound to the terrace. The path ends at the adsorbed ReCl₄, if that has a minimum, and the desorption is then given only as an energy.", "bonds_to_form": ["Re65–Cl69"], "bonds_free_to_break_or_stay": ["Re60–Cl69", "Re61–Cl69", "Re64–Cl69"]}, "outcome": "4 saddles were found on the path. The step's largest rise is from the surface before the step to the products apart. At the path's end the new ligand is on 1 terrace atom.", "values": [{"quantity": "barrier", "definition": "The energy of saddle 4 less that of the surface before the step. It's the path's largest rise from a minimum to a later saddle.", "eV": {"r²SCAN+rVV10": 0.61, "rev-vdW-DF2": 0.54, "RPBE": 0.58}, "agreement": "The slab's 2 methods with dispersion span 0.07 eV, or 11% of r²SCAN+rVV10's value.", "zero_point_term_to_add_eV": {"r²SCAN+rVV10": -0.02}}, {"quantity": "reverse barrier", "definition": "The energy of saddle 4 less that of the path's end. It's the largest such rise on the way back from the path's end, from a minimum that has the new bond, and before any clearly lower one that lacks it.", "eV": {"r²SCAN+rVV10": 0.15, "rev-vdW-DF2": 0.11, "RPBE": 0.15}, "agreement": "The slab's 2 methods with dispersion span 0.04 eV, or 27% of r²SCAN+rVV10's value.", "zero_point_term_to_add_eV": {"r²SCAN+rVV10": -0.02}}, {"quantity": "largest rise", "definition": "Each method's own largest rise from one state to a later one, between the reactants and the products, among the states that it calculated. In r²SCAN+rVV10 it's from the surface before the step to the products apart.", "eV": {"r²SCAN+rVV10": 5.66, "rev-vdW-DF2": 5.49, "RPBE": 3.33}, "agreement": "The slab's 2 methods with dispersion span 0.17 eV, or 3% of r²SCAN+rVV10's value.", "zero_point_term_to_add_eV": {"r²SCAN+rVV10": -0.04}}, {"quantity": "reaction energy", "definition": "The energy of the products apart less that of the surface before the step. It's negative where the step releases energy. The surface after is the lowest of 3 relaxed forms.", "eV": {"r²SCAN+rVV10": 5.66, "rev-vdW-DF2": 5.49, "RPBE": 3.33}, "agreement": "The slab's 2 methods with dispersion agree on the sign, and span 0.17 eV, or 3% of r²SCAN+rVV10's value. RPBE, without dispersion, has the same sign as r²SCAN+rVV10.", "zero_point_term_to_add_eV": {"r²SCAN+rVV10": -0.04}}, {"quantity": "reaction energy before anything leaves", "definition": "The energy of the path's end less that of the surface before the step. The path's end may not be the adsorbed product's lowest form.", "eV": {"r²SCAN+rVV10": 0.45, "rev-vdW-DF2": 0.43, "RPBE": 0.43}, "agreement": "The slab's 2 methods with dispersion agree on the sign, and span 0.02 eV, or 4% of r²SCAN+rVV10's value. RPBE, without dispersion, has the same sign as r²SCAN+rVV10.", "zero_point_term_to_add_eV": {"r²SCAN+rVV10": 0.0}}, {"quantity": "desorption energy of what leaves", "definition": "The energy of the products apart less that of the path's end. It includes the surface's relaxation afterwards, and no barrier to it was searched for. The path's end may not be the adsorbed product's lowest form.", "eV": {"r²SCAN+rVV10": 5.21, "rev-vdW-DF2": 5.06, "RPBE": 2.9}, "agreement": "The slab's 2 methods with dispersion agree on the sign, and span 0.15 eV, or 3% of r²SCAN+rVV10's value. RPBE, without dispersion, has the same sign as r²SCAN+rVV10.", "zero_point_term_to_add_eV": {"r²SCAN+rVV10": -0.04}}, {"quantity": "reaction energy to the lowest adsorbed product found", "definition": "The energy of the lowest adsorbed product of a separate search, to which no path is given, less that of the surface before the step. In it the adatom is on 2 terrace atoms, and has Cl at 2.35 Å (on 1 terrace atom), Cl at 2.36 Å (on 1 terrace atom), Cl at 2.41 Å (on 1 terrace atom) and Cl at 2.44 Å (on 1 terrace atom).", "eV": {"r²SCAN+rVV10": 0.3, "rev-vdW-DF2": 0.28, "RPBE": 0.45}, "agreement": "The slab's 2 methods with dispersion agree on the sign, and span 0.02 eV, or 7% of r²SCAN+rVV10's value. RPBE, without dispersion, has the same sign as r²SCAN+rVV10."}, {"quantity": "desorption energy from the lowest adsorbed product found", "definition": "The energy of the products apart less that of this adsorbed product. No barrier to it was searched for.", "eV": {"r²SCAN+rVV10": 5.36, "rev-vdW-DF2": 5.2, "RPBE": 2.88}, "agreement": "The slab's 2 methods with dispersion agree on the sign, and span 0.16 eV, or 3% of r²SCAN+rVV10's value. RPBE, without dispersion, has the same sign as r²SCAN+rVV10."}], "rate_constants": {"about": "log₁₀ of rates in s⁻¹ over one saddle at one site, by harmonic transition-state theory. Each takes its method's energies, and r²SCAN+rVV10's quantum vibrations of the atoms that the zero-point terms cover, with those under 50 cm⁻¹ raised to that. The spread is that of the methods with dispersion. It isn't the whole error, since tunnelling, other paths, anharmonic motion and the other atoms' entropy are left out. None is given where a barrier is too low for the theory, or from a molecule that the method binds by under 3kT. They haven't been checked against measurements, and aren't rates of growth or etching.", "tables": [{"of": "From the surface before the step over saddle 4. The products lie above this saddle, so the whole step can be far slower.", "rates": [{"celsius": 25, "log10_per_second": {"r²SCAN+rVV10": 3.0, "rev-vdW-DF2": 4.2, "RPBE": 3.4}, "spread_in_decades": 1.2}, {"celsius": 250, "log10_per_second": {"r²SCAN+rVV10": 7.4, "rev-vdW-DF2": 8.1, "RPBE": 7.6}, "spread_in_decades": 0.7}, {"celsius": 600, "log10_per_second": {"r²SCAN+rVV10": 9.8, "rev-vdW-DF2": 10.2, "RPBE": 9.9}, "spread_in_decades": 0.4}]}, {"of": "Backwards from the path's end over saddle 4.", "rates": [{"celsius": 25, "log10_per_second": {"r²SCAN+rVV10": 10.4, "rev-vdW-DF2": 11.2, "RPBE": 10.4}, "spread_in_decades": 0.8}, {"celsius": 250, "log10_per_second": {"r²SCAN+rVV10": 11.5, "rev-vdW-DF2": 11.9, "RPBE": 11.5}, "spread_in_decades": 0.4}, {"celsius": 600, "log10_per_second": {"r²SCAN+rVV10": 12.1, "rev-vdW-DF2": 12.3, "RPBE": 12.0}, "spread_in_decades": 0.2}]}]}, "notes": ["Where two minima follow each other on the path, the saddle between them wasn't located. They can differ in conformation or in bonding.", "In the surface after the step the other adsorbed Cl atoms are in the lowest arrangement that was relaxed for this record, so the energies to the gas include their rearranging."], "states": {"about": "All of these are r²SCAN+rVV10's, unless a key names another method. An atom's number is its place in the cell, and a bonded neighbour is any atom within about 1.3 times the sum of the covalent radii, which at a saddle can be a mere contact. Energies count from the surface before the step, with any arriving gas far away. An imaginary wavenumber is from DFT's curvature along a direction that the optimiser's model gave, so its size is a lower limit. Atoms' moments are Hirshfeld's. Where a molecule has no bound empty level, its LUMO is a state of its box. A d band's centre is taken from 10 eV below the Fermi level to 5 eV above. The dipole is the whole cell's, and is positive where its positive end is on top.", "in_order": [{"state": "the surface before the step", "is": "a minimum", "energy_eV": 0.0, "lengths_Å": {"Re65–Cl69": 5.16, "Re60–Cl69": 4.46, "Re61–Cl69": 3.59, "Re64–Cl69": 2.53}, "bonded_neighbours_Å": {"Re60": "10 Re at 2.47 to 2.99", "Re61": "Cl72 2.54, 9 Re at 2.60 to 2.78", "Re64": "Cl69 2.53, 9 Re at 2.61 to 2.86", "Re65": "Cl66 2.36, Cl68 2.37, Cl67 2.38, Re55 2.40, Re60 2.47, Re59 3.04, Re56 3.16", "Cl69": "Re49 2.46, Re64 2.53, Re52 2.55"}, "bader_charges_e": {"Re60": -0.01, "Re61": 0.12, "Re64": 0.14, "Re65": 0.74, "Cl69": -0.52}, "work_function_eV": 5.58, "d_band_centres_from_the_fermi_level_eV": {"Re60": -0.98, "Re61": -0.89, "Re64": -0.91, "Re65": -0.97}, "dipole_e_Å": -0.18}, {"state": "the path's start", "is": "a minimum", "energy_eV": 0.0, "lengths_Å": {"Re65–Cl69": 5.16, "Re60–Cl69": 4.46, "Re61–Cl69": 3.59, "Re64–Cl69": 2.53}}, {"state": "saddle 1", "is": "a saddle", "energy_eV": 0.19, "lengths_Å": {"Re65–Cl69": 5.2, "Re60–Cl69": 4.46, "Re61–Cl69": 3.59, "Re64–Cl69": 2.54}, "angles_deg": {"Re60–Cl69–Re65": 28, "Re61–Cl69–Re65": 61, "Re64–Cl69–Re65": 52}, "imaginary_wavenumber_per_cm": 70, "bonded_neighbours_Å": {"Re60": "10 Re at 2.48 to 3.00", "Re61": "Cl72 2.53, 9 Re at 2.61 to 2.77", "Re64": "Cl69 2.54, 9 Re at 2.61 to 2.85", "Re65": "Cl66 2.35, Cl68 2.36, Cl67 2.40, Re55 2.39, Re60 2.48, Re59 3.04, Re56 3.15", "Cl69": "Re49 2.46, Re64 2.54, Re52 2.54"}, "bader_charges_e": {"Re60": -0.02, "Re61": 0.12, "Re64": 0.14, "Re65": 0.75, "Cl69": -0.52}, "work_function_eV": 5.6, "dipole_e_Å": -0.2, "other_bonds_since_the_reactants": "Re57–Cl70 parted"}, {"state": "intermediate 1", "is": "a minimum", "energy_eV": 0.08, "lengths_Å": {"Re65–Cl69": 5.23, "Re60–Cl69": 4.47, "Re61–Cl69": 3.59, "Re64–Cl69": 2.54}, "other_bonds_since_the_reactants": "Re54–Cl70 formed, and Re57–Cl70 parted"}, {"state": "saddle 2", "is": "a saddle", "energy_eV": 0.28, "lengths_Å": {"Re65–Cl69": 4.65, "Re60–Cl69": 3.93, "Re61–Cl69": 2.96, "Re64–Cl69": 2.5}, "angles_deg": {"Re60–Cl69–Re65": 32, "Re61–Cl69–Re65": 71, "Re64–Cl69–Re65": 64}, "imaginary_wavenumber_per_cm": 78, "bonded_neighbours_Å": {"Re60": "10 Re at 2.47 to 3.00", "Re61": "Cl72 2.56, 9 Re at 2.65 to 2.77", "Re64": "Cl69 2.50, 9 Re at 2.61 to 2.80", "Re65": "Cl68 2.35, Cl66 2.36, Cl67 2.39, Re55 2.39, Re60 2.47, Re59 3.08, Re56 3.09", "Cl69": "Re64 2.50, Re49 2.53"}, "bader_charges_e": {"Re60": -0.01, "Re61": 0.13, "Re64": 0.17, "Re65": 0.75, "Cl69": -0.53}, "work_function_eV": 5.65, "dipole_e_Å": -0.23, "other_bonds_since_the_reactants": "Re54–Cl70 formed, and Re52–Cl69 and Re57–Cl70 parted"}, {"state": "intermediate 2", "is": "a minimum", "energy_eV": 0.14, "lengths_Å": {"Re65–Cl69": 4.43, "Re60–Cl69": 3.67, "Re61–Cl69": 2.49, "Re64–Cl69": 2.51}, "other_bonds_since_the_reactants": "Re54–Cl70 formed, and Re52–Cl69 and Re57–Cl70 parted"}, {"state": "saddle 3", "is": "a saddle", "energy_eV": 0.33, "lengths_Å": {"Re65–Cl69": 4.24, "Re60–Cl69": 3.66, "Re61–Cl69": 2.49, "Re64–Cl69": 2.5}, "angles_deg": {"Re60–Cl69–Re65": 36, "Re61–Cl69–Re65": 80, "Re64–Cl69–Re65": 68}, "imaginary_wavenumber_per_cm": 69, "bonded_neighbours_Å": {"Re60": "10 Re at 2.50 to 2.96", "Re61": "Cl69 2.49, Cl72 2.50, 9 Re at 2.69 to 2.89", "Re64": "Cl69 2.50, 9 Re at 2.57 to 2.78", "Re65": "Cl66 2.31, Cl68 2.32, Cl67 2.52, Re55 2.37, Re60 2.50, Re59 2.85, Re56 3.28", "Cl69": "Re61 2.49, Re64 2.50, Re49 2.68"}, "bader_charges_e": {"Re60": 0.04, "Re61": 0.19, "Re64": 0.18, "Re65": 0.72, "Cl69": -0.52}, "work_function_eV": 5.41, "dipole_e_Å": -0.08, "other_bonds_since_the_reactants": "Re54–Cl70 and Re57–Cl67 formed, and Re52–Cl69, Re57–Cl70 and Re58–Cl70 parted"}, {"state": "intermediate 3", "is": "a minimum", "energy_eV": 0.21, "lengths_Å": {"Re65–Cl69": 4.15, "Re60–Cl69": 3.61, "Re61–Cl69": 2.51, "Re64–Cl69": 2.49}, "other_bonds_since_the_reactants": "Re49–Cl70, Re54–Cl70 and Re57–Cl67 formed, and Re52–Cl69, Re57–Cl70 and Re58–Cl70 parted"}, {"state": "intermediate 4", "is": "a minimum", "energy_eV": 0.39, "lengths_Å": {"Re65–Cl69": 3.33, "Re60–Cl69": 2.73, "Re61–Cl69": 2.5, "Re64–Cl69": 2.5}, "other_bonds_since_the_reactants": "Re49–Cl70 and Re54–Cl70 formed, and Re49–Cl69, Re52–Cl69, Re57–Cl70 and Re58–Cl70 parted"}, {"state": "saddle 4", "is": "a saddle", "energy_eV": 0.61, "lengths_Å": {"Re65–Cl69": 2.67, "Re60–Cl69": 2.56, "Re61–Cl69": 2.83, "Re64–Cl69": 2.64}, "angles_deg": {"Re60–Cl69–Re65": 60, "Re61–Cl69–Re65": 119, "Re64–Cl69–Re65": 102}, "imaginary_wavenumber_per_cm": 88, "bonded_neighbours_Å": {"Re60": "Cl69 2.56, 10 Re at 2.61 to 2.90", "Re61": "Cl72 2.55, Cl69 2.83, 9 Re at 2.65 to 2.80", "Re64": "9 Re at 2.60 to 2.79, Cl69 2.64", "Re65": "Cl68 2.30, Cl66 2.35, Cl67 2.44, Cl69 2.67, Re55 2.40, Re60 2.63, Re59 2.94", "Cl69": "Re60 2.56, Re64 2.64, Re65 2.67, Re61 2.83"}, "bader_charges_e": {"Re60": 0.1, "Re61": 0.14, "Re64": 0.11, "Re65": 0.86, "Cl69": -0.53}, "work_function_eV": 5.17, "dipole_e_Å": 0.06, "other_bonds_since_the_reactants": "Re49–Cl70 and Re54–Cl70 formed, and Re49–Cl69, Re52–Cl69, Re57–Cl70 and Re58–Cl70 parted"}, {"state": "the path's end", "is": "a minimum", "energy_eV": 0.45, "lengths_Å": {"Re65–Cl69": 2.38, "Re60–Cl69": 2.46, "Re61–Cl69": 3.28, "Re64–Cl69": 3.36}, "bonded_neighbours_Å": {"Re60": "Cl69 2.46, 10 Re at 2.64 to 2.93", "Re61": "Cl72 2.57, 9 Re at 2.58 to 2.83", "Re64": "9 Re at 2.60 to 2.79", "Re65": "Cl68 2.29, Cl66 2.37, Cl69 2.38, Cl67 2.40, Re55 2.41, Re60 2.79, Re59 3.15, Re56 3.26", "Cl69": "Re65 2.38, Re60 2.46"}, "bader_charges_e": {"Re60": 0.1, "Re61": 0.13, "Re64": 0.04, "Re65": 1.02, "Cl69": -0.51}, "moments_muB": {"cell": 0.93, "Re60": 0.0, "Re61": 0.0, "Re64": 0.0, "Re65": 0.67, "Cl69": 0.02}, "work_function_eV": 5.09, "dipole_e_Å": 0.11, "other_bonds_since_the_reactants": "Re49–Cl70 and Re54–Cl70 formed, and Re49–Cl69, Re52–Cl69, Re57–Cl70 and Re58–Cl70 parted"}, {"state": "the surface after the step", "is": "a minimum", "bonded_neighbours_Å": {"Re60": "9 Re at 2.59 to 2.77", "Re61": "Cl71 2.50, 9 Re at 2.63 to 2.88", "Re64": "9 Re at 2.61 to 2.80"}, "bader_charges_e": {"Re60": -0.03, "Re61": 0.07, "Re64": -0.07}, "work_function_eV": 4.76, "dipole_e_Å": 0.32}, {"state": "the leaving gas", "is": "a molecule of ReCl₄", "lengths_Å": {"Re65–Cl69": 2.23}, "bonded_neighbours_Å": {"Re65": "Cl68 2.23, Cl66 2.23, Cl69 2.23, Cl67 2.23", "Cl69": "Re65 2.23"}, "bader_charges_e": {"Re65": 1.7, "Cl69": -0.43}, "moments_muB": {"molecule": 3.0, "Re65": 2.19, "Cl66": 0.2, "Cl67": 0.2, "Cl68": 0.2}, "homo_lumo_gap_eV": {"r²SCAN+rVV10": 1.38}}]}, "structures": {"about": "Positions in Å of the reacting groups and the atoms that hold them, with the vacuum along +z. The minima and saddles are r²SCAN+rVV10's. The slab is periodic in its plane, so two bonded atoms may be printed a cell apart.", "the path's start": "Re49 6.90 10.37 12.59; Re52 -2.71 7.96 12.76; Re55 1.29 5.45 12.72; Re56 0.01 7.94 12.66; Re57 1.37 10.30 12.62; Re59 4.15 5.55 12.64; Re60 2.80 8.04 12.71; Re61 4.12 10.37 12.62; Re64 5.44 7.98 12.60; Re65 2.12 6.65 14.63; Cl66 4.17 5.57 15.09; Cl67 0.14 7.89 15.11; Cl68 1.92 6.31 16.97; Cl69 6.76 8.90 14.56", "saddle 1": "Re49 6.89 10.36 12.58; Re52 -2.71 7.97 12.75; Re55 1.29 5.45 12.72; Re56 0.02 7.97 12.66; Re57 1.35 10.31 12.56; Re59 4.14 5.57 12.66; Re60 2.81 8.03 12.70; Re61 4.12 10.36 12.63; Re64 5.45 7.98 12.61; Re65 2.09 6.64 14.63; Cl66 4.15 5.59 15.11; Cl67 0.21 8.05 15.10; Cl68 1.71 6.10 16.89; Cl69 6.77 8.90 14.56", "saddle 2": "Re49 6.88 10.27 12.62; Re52 -2.73 7.95 12.59; Re55 1.31 5.44 12.71; Re56 0.01 7.98 12.67; Re57 1.36 10.32 12.55; Re59 4.15 5.60 12.65; Re60 2.79 8.04 12.69; Re61 4.13 10.36 12.69; Re64 5.49 7.99 12.59; Re65 2.04 6.69 14.62; Cl66 4.13 5.70 15.10; Cl67 0.17 8.09 15.10; Cl68 1.68 6.12 16.87; Cl69 5.94 9.22 14.72", "saddle 3": "Re49 6.89 10.28 12.59; Re52 -2.74 7.94 12.59; Re55 1.34 5.47 12.68; Re56 0.01 7.97 12.63; Re57 1.35 10.32 12.60; Re59 4.17 5.57 12.71; Re60 2.77 8.07 12.62; Re61 4.17 10.35 12.89; Re64 5.49 7.97 12.54; Re65 2.26 6.58 14.57; Cl66 4.14 5.40 15.21; Cl67 0.89 8.67 14.87; Cl68 1.20 6.08 16.57; Cl69 5.54 9.28 14.68", "saddle 4": "Re49 6.88 10.29 12.62; Re52 -2.75 7.94 12.62; Re55 1.34 5.48 12.69; Re56 0.03 7.96 12.65; Re57 1.33 10.33 12.57; Re59 4.18 5.53 12.71; Re60 2.76 8.00 12.59; Re61 4.13 10.36 12.69; Re64 5.49 7.96 12.58; Re65 2.23 6.49 14.68; Cl66 4.11 5.18 15.19; Cl67 0.55 8.20 15.12; Cl68 1.00 5.27 16.19; Cl69 4.06 8.43 14.76", "the path's end": "Re49 6.87 10.28 12.63; Re52 -2.75 7.94 12.62; Re55 1.35 5.49 12.66; Re56 0.01 7.96 12.69; Re57 1.33 10.34 12.56; Re59 4.17 5.53 12.71; Re60 2.80 8.04 12.67; Re61 4.16 10.36 12.59; Re64 5.50 7.97 12.56; Re65 1.98 6.42 14.79; Cl66 4.01 5.25 15.19; Cl67 0.14 7.90 15.19; Cl68 0.90 4.90 16.11; Cl69 3.29 8.39 15.06"}, "notes_on_the_results": {"doubts": ["The single point of intermediate 2 has a force of 0.13 eV/Å, where the run that made its structure had 0.02. That run had no spin, and the single point has moments.", "The single point of the path's end, whose energy is the one used, lies 0.05 eV below the run that made its structure, so the two are probably in different electronic states."]}, "run_times": ["search for an adatom's site with the learned potential PET-MAD and D3(BJ), 2 runs (72 atoms): 516 to 600 s each on 16 vCPUs (AMD EPYC, Intel Xeon).", "r²SCAN+rVV10 relaxation, with the learned potential PET-MAD choosing the steps, 12 runs (67 to 72 atoms): 153 to 612 s each on 16 vCPUs (AMD EPYC, AMD EPYC 9755, Intel Xeon, Intel Xeon 6975P-C).", "r²SCAN+rVV10 single point, with a search for lower electronic states, 26 runs (67 to 72 atoms): 513 to 2,550 s each on 16 vCPUs (AMD EPYC, AMD EPYC 9755, Intel Xeon).", "r²SCAN+rVV10 relaxations of a molecule in the DFT code, from several shapes and spins (5 atoms): 3,970 s on 8 vCPUs (Intel Xeon).", "starts for a second search with the learned potential PET-MAD and D3(BJ), 2 runs (72 atoms): 459 to 466 s each on 8 vCPUs (AMD EPYC).", "searches for saddles and their ends with a learned potential, and not DFT, 7 runs (72 atoms): 68 to 120 s each on one shared H100.", "single points on a second search's paths with the learned potential PET-MAD and D3(BJ), 2 runs (72 atoms): 65 to 66 s each on 4 vCPUs (AMD EPYC).", "search for the step's paths with the learned potential PET-MAD and D3(BJ), 2 runs (72 atoms): 4,366 to 10,729 s each on 16 vCPUs (AMD EPYC).", "r²SCAN+rVV10 search for saddles and their ends in the DFT code, with the learned potential PET-MAD choosing the steps, 2 runs (72 atoms): 8,187 to 9,532 s each on 16 vCPUs (AMD EPYC 9755, Intel Xeon).", "r²SCAN+rVV10 relaxation, with the learned potential PET-MAD choosing the steps (72 atoms): 308 s on 32 vCPUs (Intel Xeon).", "r²SCAN+rVV10 single point, with a search for lower electronic states (72 atoms): 311 s on 32 vCPUs (Intel Xeon).", "relaxations with the learned potential PET-MAD and D3(BJ) (67 atoms): 342 s on 8 vCPUs (AMD EPYC).", "r²SCAN+rVV10 relaxation of a molecule in the DFT code, with the learned potential PET-MAD choosing the steps, 2 runs (5 atoms): 141 to 344 s each on 8 vCPUs (AMD EPYC, Intel Xeon).", "r²SCAN+rVV10 single point of a molecule in the DFT code, with a search for lower electronic states, 2 runs (5 atoms): 44 to 84 s each on 8 vCPUs (AMD EPYC, Intel Xeon).", "rev-vdW-DF2 single point of a molecule in the DFT code, with a search for lower electronic states (5 atoms): 93 s on 8 vCPUs (Intel Xeon).", "RPBE single point of a molecule in the DFT code, with a search for lower electronic states (5 atoms): 42 s on 8 vCPUs (Intel Xeon).", "rev-vdW-DF2 single point, with a search for lower electronic states (72 atoms): 278 s on 16 vCPUs (AMD EPYC).", "RPBE single point, with a search for lower electronic states (72 atoms): 664 s on 16 vCPUs (Intel Xeon).", "rev-vdW-DF2 single points on 4 structures in the DFT code, with a search for lower electronic states (72 atoms): 1,029 s on 32 vCPUs (Intel Xeon).", "RPBE single points on 4 structures in the DFT code, with a search for lower electronic states (72 atoms): 1,207 s on 32 vCPUs (Intel Xeon).", "r²SCAN+rVV10 force constants by finite differences in the DFT code, 7 runs (67 to 72 atoms): 1,576 to 4,908 s each on 16 vCPUs (AMD EPYC, AMD EPYC 9755, Intel Xeon).", "r²SCAN+rVV10 force constants by finite differences in the DFT code (72 atoms): 5,306 s on 32 vCPUs (Intel Xeon).", "r²SCAN+rVV10 force constants by finite differences in the DFT code (5 atoms): 452 s on 8 vCPUs (Intel Xeon).", "search for paths from an adatom's other sides with the learned potential PET-MAD and D3(BJ) (72 atoms): 2,398 s on 16 vCPUs (AMD EPYC).", "rev-vdW-DF2 single point, with a search for lower electronic states (72 atoms): 188 s on 32 vCPUs (Intel Xeon).", "RPBE single point, with a search for lower electronic states (72 atoms): 170 s on 32 vCPUs (AMD EPYC).", "relaxations with a learned potential, and not DFT (72 atoms): 1 s on one shared H100.", "r²SCAN+rVV10 rough relaxation of a proposed saddle across its mode in the DFT code, with the learned potential PET-MAD choosing the steps, 5 runs (72 atoms): 85 to 186 s each on 16 vCPUs (AMD EPYC, AMD EPYC 9755).", "r²SCAN+rVV10 rough relaxation of a proposed minimum in the DFT code, with the learned potential PET-MAD choosing the steps, 4 runs (72 atoms): 186 to 254 s each on 16 vCPUs (AMD EPYC 9755).", "rev-vdW-DF2 single points on 6 structures in the DFT code, with a search for lower electronic states (72 atoms): 1,617 s on 32 vCPUs (AMD EPYC 9755).", "RPBE single points on 6 structures in the DFT code, with a search for lower electronic states (72 atoms): 1,477 s on 32 vCPUs (AMD EPYC 9755)."]}